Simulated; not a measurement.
{"formula": "Ti5Si3", "space_group": "P6_3/mcm", "property": "dilute substitutional solute", "of": {"solute": "Ta"}, "method": {"name": "r²SCAN supercell, relaxed in a fixed cell and corrected for its strain", "program": "dft", "known_error": "In pure non-magnetic metals, plain r²SCAN missed 22 measured heats of solution by 0.13 eV on average and up to 0.5, 32 changes of volume by 0.6 Å³ and up to 3.8, with transition metals' the worst, and 18 bindings with a vacancy by 0.07 eV and up to 0.2, and all three heats at saturation were 0.3 to 0.7 eV too high; no compound was checked."}, "notes": ["Those differ slightly, which adds to the error of any difference between the runs, and can by itself fail a check.", "One atom of Ta took the place of one of Ti or Si in a supercell of 96 atoms that repeats every 10.2 Å, and the atoms were relaxed in the fixed cell. Each of three unlike sites was calculated.", "No site between the atoms was calculated. Each relaxation kept its starting symmetry, so a lower form with less would have been missed. Zero-point motion and the entropy of vibrations are left out.", "An element's sites are numbered in the order in which the structure lists them."], "structure": {"cell": {"a": 7.445, "c": 5.112}, "sites": [["Ti", "4d", "1/3", "2/3", 0], ["Ti", "6g", 0.2506, 0, 0.25], ["Si", "6g", 0.6081, 0, 0.25]], "relaxed_in": "r²SCAN", "starting_structure": "a measured one from the Crystallography Open Database"}, "values": {"replaces": "Ti", "site": ["Ti", "6g", 0.2506, 0, 0.25], "heat_of_solution_from_its_element_eV": -0.43, "chemical_potential_of_the_replaced_atom_for_that_heat_from_its_element_eV": -0.71, "heat_of_solution_at_saturation_eV": 0.07, "change_of_volume_Å3_per_solute_atom": -0.2}, "ground_state": {"method": "r²SCAN", "program": "dft", "energy_above_hull_meV_per_atom": 0, "magnetic_order": "none"}, "notes_on_the_results": {"notes": ["Its heat of solution on Ti2 is −0.43 eV, counted from bcc Ta (space group Im-3m), so dissolving it gives off heat. That is for the growth of the host that favours the solute most, with a chemical potential, counted from the element at 0 K, of −0.71 eV for Ti, in equilibrium with solid Ti₅Si₄ from the Materials Project. It would be −0.38 eV on Ti1 and 1.57 eV on Si, in the growth that favours each. At saturation the heat on Ti2 is 0.07 eV, with chemical potentials, counted from the elements at 0 K, of −0.12 eV for Ta and −0.33 eV for Ti, in equilibrium with solid TiTaSi from Alexandria and solid Ti₃Ta₃Si₄ (structure by analogy). The higher that is, the less dissolves.", "Relaxing moves the nearest atoms: 5 Si by 0.01 Å outwards on average. By the cell's stress and the host's bulk modulus, each atom of Ta would hardly change the crystal's volume, by −0.2 Å³. The Ta has next to no moment."]}, "run_times": {"this_property": ["Choice of a supercell: 2 s on 16 vCPUs (Intel Xeon).", "r²SCAN single point, 8 runs: from 11 s (16 atoms, 900 k-points) to 6.8 min (96 atoms, 3×3×3 k-mesh, spin-polarised) on 16 vCPUs, summing to 27 min.", "r²SCAN single point (96 atoms, 150 k-points, spin-polarised): 8.9 min on 32 vCPUs (AMD EPYC).", "r²SCAN relaxation in a fixed cell, 7 runs (96 atoms, 3×3×3 k-mesh): from 81 s (3 steps) to 7.5 min (spin-polarised, 2 steps) on 16 vCPUs, summing to 18 min.", "r²SCAN single point (96 atoms, 150 k-points, spin-polarised): 3.2 h on 16 vCPUs (AMD EPYC).", "Together these used 67 vCPU-hours.", "Its runs, timed or not, include those on the perfect crystal, but not any shared ones behind its elements' energies and its competing phases."]}}